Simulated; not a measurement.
{"formula": "Ga2S3", "space_group": "Cc", "property": "the electronic and static permittivities, Born charges and optical vibrations at Γ", "method": {"name": "the dielectric response, starting from the crystal as relaxed in B3LYP", "program": "our DFT code", "run_in": "B3LYP", "by_quantity": ["birefringence: B3LYP, of the electrons alone, at long wavelengths; in size", "refractive index: B3LYP, of the electrons alone, at long wavelengths"], "in_general": "Perturbation theory gives the electronic permittivity and, except in most magnets, the Born charges. Where it can't take the ground state's functional, another stands in. Harmonic vibrations give the ions' part. Against measurements, r²SCAN's electronic permittivity was typically 5% off (HSE06's 2%), at worst 31% high or 66% low, and the top frequency 3%. Across 120 crystals, r²SCAN's static permittivity was typically 4% off below 20, and 21% above. Our DFT code gives the electrons' response and force constants. A repeat uses VASP. Our own scripts take slopes where runs give only forces or Berry phases, impose symmetry and sum rules, find the modes, and apply Gonze and Lee's formulas.", "caveats": ["Our DFT code calculated the response to a field and the vibrations at Γ by perturbation theory in B3LYP, for the relaxed crystal. The force constants come from a coarser k-mesh than usual, and are corrected by the change that r²SCAN shows between the two. The field's k-mesh was a little too coarse. So the response is corrected by two thirds of the change that r²SCAN shows from that mesh to a converged one, since HSE06's electronic permittivity changed by about that share in our tests.", "Those differ slightly, which adds to the error of any difference between the runs, and can by itself fail a check."]}, "structure": {"cell": {"a": 11.586, "b": 6.623, "c": 7.197, "beta": 121.26}, "sites": [["Ga", "4a", 0, 0.064, 0], ["Ga", "4a", 0.1594, 0.4017, 0.4897], ["S", "4a", 0.0369, 0.4067, 0.1081], ["S", "4a", 0.1967, 0.0953, 0.6362], ["S", "4a", 0.3642, 0.424, 0.1196]], "relaxed_in": "B3LYP", "starting_structure": "a measured one from the Crystallography Open Database"}, "values": {"electronic_permittivity": 5.14, "static_permittivity": 9.3, "refractive_index": 2.268, "birefringence": 0.077, "lowest_optical_vibration_at_Γ_in_cm⁻¹": 75, "highest_vibration_at_Γ_without_the_longitudinal_shift_in_cm⁻¹": 394, "highest_vibration_at_Γ_with_the_longitudinal_shift_in_cm⁻¹": 421}, "notes_on_the_results": {"notes": ["Our DFT code calculated the response to a field and the vibrations at Γ by perturbation theory in B3LYP, for the relaxed crystal. The force constants come from a coarser k-mesh than usual, and are corrected by the change that r²SCAN shows between the two. The field's k-mesh was a little too coarse. So the response is corrected by two thirds of the change that r²SCAN shows from that mesh to a converged one, since HSE06's electronic permittivity changed by about that share in our tests. Uncorrected, its mean is 5.07.", "Electronic permittivity ε∞, with the ions held: 5.16 along b, and from 4.96 to 5.31 in the plane of a and c, with a mean of 5.14. Well below the gap and above the vibrations, the mean gives a refractive index of 2.268, and the birefringence is 0.077.", "Born charges in e, as means over directions: Ga1 +2.74 (principal values +2.43, +2.61 and +3.19), Ga2 +2.73 (principal values +2.30, +2.72 and +3.19), S1 −1.95 (principal values −2.58, −2.33 and −0.92), S2 −1.61 (principal values −2.52, −1.23 and −1.08), S3 −1.92 (principal values −2.46, −2.39 and −0.92).", "Static permittivity, with the ions free and the cell held: 8.66 along b, and from 7.75 to 11.5 in the plane of a and c, with a mean of 9.29. Of the 4.14 that the ions add to the mean, 0.79 comes from the vibration at 89 cm⁻¹ (kinetic energy 70% S and 30% Ga) and 0.78 from that at 290 cm⁻¹ (73% S and 27% Ga). The lowest vibration that adds 0.1 or more is at 75 cm⁻¹ (57% Ga and 43% S), and adds 0.18. The polar vibrations' mean frequency, weighted by what each adds and taken over inverse squares, is 141 cm⁻¹.", "Optical vibrations at Γ, without the longitudinal shift, run from 75 to 394 cm⁻¹, and number 27. The lowest one's kinetic energy is 57% Ga and 43% S, and the highest one's 81% S and 19% Ga. With the field that a long polar wave brings, the highest frequency in any direction is 421 cm⁻¹, and that vibration's kinetic energy is 72% S and 28% Ga."]}, "run_times": {"this_calculation": ["Our DFT code, B3LYP DFPT Γ-point phonons with their ground state (10 atoms, 16 k-points): 10 min on 16 vCPUs (AMD EPYC).", "Our DFT code, r²SCAN DFPT Γ-point phonons with their ground state, 2 runs (10 atoms): 11 s (16 k-points) and 14 s (4×4×4 k-mesh) on 16 vCPUs (AMD EPYC).", "Our DFT code, B3LYP single point (10 atoms, 3×3×3 k-mesh): 13 s on 16 vCPUs (AMD EPYC).", "Our DFT code, B3LYP DFPT permittivity and Born charges with their ground state (10 atoms, 3×3×3 k-mesh): 3.9 min on 16 vCPUs (AMD EPYC).", "Our DFT code, r²SCAN DFPT permittivity and Born charges with their ground state (10 atoms, 3×3×3 k-mesh): 26 s on 16 vCPUs (AMD EPYC).", "Our DFT code, r²SCAN DFPT permittivity and Born charges with their ground state (10 atoms, 4×4×4 k-mesh, 5×5×5 k-mesh for the density and further k-points of its own for the field's response): 42 s on 16 vCPUs (AMD EPYC).", "Together these used 4.2 vCPU-hours."]}}